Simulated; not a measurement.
{"formula": "Tl3ScPu2S6", "space_group": "C2/m", "property": "altermagnetism and spin splitting", "method": {"name": "r²SCAN+rVV10", "program": "dft", "known_error": "Its classing of a given order agreed with a second analysis for all 137 antiferromagnets in our tests, so it is as sure as the calculated order and structure."}, "notes": ["The values leave out spin–orbit coupling.", "The remaining notes are on the crystal's structure and ground state.", "A partly filled 5f shell has several states in r²SCAN, and a calculation can end in one that is up to 0.1 eV per atom above the lowest, with another gap and another ranking of the magnetic orders.", "The moments on plutonium are the spins alone, without the orbital moment, which opposes the spin and is usually as large or larger. The real moments on plutonium, and their order, may be quite different, or they may vanish. With five 5f electrons plutonium's real moment is about 1 μB at most, and with six it is zero, so a larger spin here doesn't mean a larger real moment.", "r²SCAN puts the filled 5f levels of plutonium too high and the empty ones too low, so the real gap may be much wider than r²SCAN's.", "With spin–orbit coupling a gap in r²SCAN+rVV10 is usually too narrow, so it needn't be nearer the real one than the gap without.", "r²SCAN+rVV10 can choose the wrong magnetic order, or give one to a crystal that really has none."], "caution": "The crystal's structure or ground state is in some doubt; see the notes after the results.", "structure": {"cell": {"a": 6.937, "b": 11.973, "c": 7.73, "beta": 107.27}, "sites": [["Tl", "2a", 0, 0, 0], ["Tl", "4g", 0, 0.3304, 0], ["Sc", "2d", 0, 0.5, 0.5], ["Pu", "4h", 0, 0.1663, 0.5], ["S", "4i", 0.2516, 0, 0.7011], ["S", "8j", 0.223, 0.3424, 0.6959]], "relaxed_in": "r²SCAN+rVV10", "starting_structure": "a calculated one from the Alexandria database"}, "values": {"is_altermagnet": false, "largest_spin_moment_within_a_sphere_μB": 4.7}, "ground_state": {"method": "r²SCAN+rVV10", "program": "dft", "energy_above_hull_meV_per_atom": 9, "magnetic_order": "antiferromagnetic"}, "notes_on_the_results": {"notes": ["In the calculated order, spins are parallel out to 3.98 Å, and opposed in half of the Pu–Pu pairs at 4.01 Å. The real crystal's pattern can be another.", "It isn't an altermagnet, since a translation takes one spin's atoms to the other's, which makes the two spins' bands the same at every k-point. None of the orders that were searched is one.", "The remaining notes are on the crystal's structure and ground state.", "In its magnetic order, a distortion shifts atoms by up to 0.02 Å, which is averaged out in the structure that is given.", "The ground state's band edges weren't searched for again with spin–orbit coupling, so its gap with that may be too wide."]}}